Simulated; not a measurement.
{"property": "XPS core-level shifts at a defect", "host": "4H-SiC", "formula": "SiC", "space_group": "P6_3mc", "defect": "As on a site of Si next to Mg on a site of Si", "symbol": "As_Si–Mg_Si(-1)", "charge": -1, "series": ["Core-level shifts of Mg in 4H-SiC", "Core-level shifts of As in 4H-SiC", "Core-level shifts of the host's atoms around a guest on a site of Si next to Mg on a site of Si in 4H-SiC"], "method": "Every value is calculated by DFT, and not measured, in the plane-wave PAW program VASP 6.6.1. The cell has 160 sites, on a lattice from r²SCAN in our DFT code, with one mean-value k-point, a cutoff of 410 eV and the PAW files As_GW, C, Mg_GW and Si_GW. The start is the lowest state of this charge in an earlier search of many sites, shapes and spins, in r²SCAN and HSE06. Its relaxation is in the meta-GGA r²SCAN, as a closed shell. That state's bonds, charges and core levels are used to choose at most three atoms, within 5.5 Å of the defect. On that structure, r²SCAN, the screened hybrid HSE06 and the GGA PBEsol give each one's binding energy as the difference of two total energies (ΔSCF), without and with a whole core hole. Its electron leaves the cell, the valence electrons relax, and the atoms and the other core electrons are held. The hole has no spin, and there is no spin–orbit coupling. Such an energy holds a constant of the PAW file, so only its shift is given, from a reference in the same supercell. Our own code aligns each cell with the perfect one by its far atoms' core levels, and takes out the potential of a charged defect's images, as Kumagai and Oba's point charges (Phys. Rev. B 89, 195205) in the crystal's calculated static permittivity. Bader charges are from critic2, with the smooth valence density summed in the whole density's basins, so they can differ from all-electron ones. The warm-ups start from neutral atoms' density, which in a charged cell draws a harmless warning from VASP's mixer (BRMIX).", "definitions": "A positive shift is to a higher binding energy. It's that between two peaks of one sample, with one Fermi level, in the limit of few defects. A defect that moves the Fermi level also moves all the peaks together, which isn't counted. A charged defect's own potential is counted, with no screening by free carriers or by a nearby defect of the other sign. The initial-state part is from the Kohn–Sham core level in the ground state, and the screening part is the rest, which is negative where the electrons screen the hole better than at the reference. The final state is the one that an SCF with a closed shell reached, and there are no satellites, widths or intensities. Few atoms lie beside a dilute defect, so a shift doesn't show that its peak could be seen. A small v is a vacancy.", "lab_check": "This method missed its lab check, whose mark was a mean miss of 25%. On 36 shifts of a host's atom with one or two known bonds changed, r²SCAN's mean miss was 0.63 eV, or 56% of the measured shifts' mean size (59% in HSE06 and 52% in PBEsol). Of the 34 that were measured at 0.3 eV or more, it gave 33 the right sign and 1 almost no shift, but it gave the smaller shift of Si–H in silicon the wrong sign. All are lines of O, C, Si, Ge or As, so no metal's line was checked, and none was measured at a lone defect in a bulk crystal. They are of the same bond at a surface, at an interface or in a film, where its strain, screening and charge differ. Our shift was too large in 13 of the 14 where our defect was charged (mostly O–H), and too small in 15 of the 22 where it was neutral. On 6 shifts between two forms of a guest, mostly in heavily doped or implanted samples, r²SCAN's mean miss was 2.55 eV (89%), with every sign right. Most of that miss is from two shifts in SiO₂ between forms of opposite charge, which it made about 2.5 times too large.", "known_error": "In our tests in r²SCAN, a cell about twice as large moved 35 shifts at 16 charged defects by a mean 0.02 eV (1.5% of their mean size) and at most 0.08, and 12 shifts at 6 neutral ones by a mean 0.04 eV (6%) and at most 0.15, at a deep defect in silicon. A cutoff of 600 eV with harder PAW files for the light elements moved 20 shifts by a mean 0.01 eV (0.7%). Like atoms' core levels in the perfect cells differ by up to 0.04 eV, and mostly by under 0.01, so a shift of under 0.1 eV means little. Searching 61 defects again, with three times the random moves, found a lower state at 7 of their 183 stable charges (4%).", "notes": ["In our test on one pair of gas molecules, the frozen core of this PAW file for Mg made the Mg 2p shift 13% larger than all-electron ΔSCF's in PySCF.", "This PAW file for As freezes the shallow 3d shell that holds the hole, which can put its shifts off, above all beside O or F. "], "lines": [{"line": "Mg 2p", "atom": "Mg1", "which": "the defect's own Mg", "neighbours_in_r²SCAN": "4 C at 2.07 to 2.09 Å", "Bader_charge_in_r²SCAN_e": 1.56, "against": "the line of Mg_Si(-2) in the same crystal", "shift_eV": {"r²SCAN": 0.42, "HSE06": 0.42, "PBEsol": 0.4}, "agreement_between_methods": "The three methods agree on the sign. They span 0.02 eV, or 5% of their mean size.", "parts_in_r²SCAN_eV": {"initial_state": 0.41, "screening": 0.01}, "alignment_and_images_included_in_r²SCAN_eV": 0.35, "reference_sites_in_r²SCAN": [{"neighbours": "4 C at 2.08 to 2.10 Å", "Bader_charge_e": 1.56}]}, {"line": "As 3d", "atom": "As2", "which": "the defect's own As", "neighbours_in_r²SCAN": "4 C at 1.85 to 1.94 Å", "Bader_charge_in_r²SCAN_e": 1.36, "against": "the line of As_Si(+1) in the same crystal", "shift_eV": {"r²SCAN": -0.96, "HSE06": -0.97, "PBEsol": -0.94}, "agreement_between_methods": "The three methods agree on the sign. They span 0.03 eV, or 3% of their mean size.", "parts_in_r²SCAN_eV": {"initial_state": -0.96, "screening": 0.0}, "alignment_and_images_included_in_r²SCAN_eV": -0.7, "reference_sites_in_r²SCAN": [{"neighbours": "4 C at 1.92 Å", "Bader_charge_e": 1.34}]}, {"line": "C 1s", "atom": "C3", "which": "the C whose bonds the defect changes most, or one of several such, which is on or near a site of its own, 1.8 Å from the nearest part of the defect", "neighbours_in_r²SCAN": "2 Si at 1.83 to 1.84 Å, 1 As at 1.85 Å and 1 Mg at 2.09 Å", "Bader_charge_in_r²SCAN_e": -2.22, "against": "the line of C on the same kind of site in the perfect crystal", "shift_eV": {"r²SCAN": -0.8, "HSE06": -0.81, "PBEsol": -0.76}, "shift_from_the_mean_line_of_all_its_sites_eV": {"r²SCAN": -0.82, "HSE06": -0.83, "PBEsol": -0.79}, "agreement_between_methods": "The three methods agree on the sign. They span 0.05 eV, or 6% of their mean size.", "parts_in_r²SCAN_eV": {"initial_state": -0.72, "screening": -0.08}, "alignment_and_images_included_in_r²SCAN_eV": -0.36, "reference_sites_in_r²SCAN": [{"is_this_atom's": true, "share": 0.5, "neighbours": "4 Si at 1.88 to 1.90 Å", "Bader_charge_e": -2.73, "shift_from_the_mean_eV": -0.03}, {"share": 0.5, "neighbours": "4 Si at 1.89 Å", "Bader_charge_e": -2.73, "shift_from_the_mean_eV": 0.03}]}], "structure_in_r²SCAN": {"shape": "One Mg lies on a 4-fold site of Si, with 4 C at 2.07 to 2.09 Å. One As lies on a 4-fold site of Si, with 4 C at 1.85 to 1.94 Å. Those two atoms are 3.12 Å apart. The site of Si that holds Mg is of kind 1 of 2, which has 4 C at 1.88 to 1.89 Å in the perfect crystal. The site of Si that holds As is of kind 1 of 2, which has 4 C at 1.88 to 1.89 Å in the perfect crystal.", "largest_force_eV_per_Å": 0.03, "triplet_above_the_closed_shell_at_this_structure_and_k_point_eV": 2.67, "nearest_and_most_shifted_atoms": {"columns": "atom, x, y and z (Å from the defect's middle), Bader charge (e), and initial-state shift (eV; As 3d, C 1s, Mg 2p and Si 2p) from its own site in the perfect crystal, or for one of the defect's own atoms from its reference", "rows": ["Mg1 0.767 1.356 -0.003 +1.56 +0.41", "As2 -0.767 -1.356 0.003 +1.36 -0.96", "C3 0.781 -0.623 -0.689 -2.22 -0.72", "C4 -0.803 -3.187 -0.614 -2.29 +0.40", "C5 -2.354 -0.444 -0.626 -2.26 +0.48", "C6 -0.785 -1.346 1.940 -2.27 +0.49", "C7 2.473 2.311 -0.683 -2.76 -1.69", "C8 -0.951 2.299 -0.681 -2.76 -1.65", "C9 0.755 1.320 2.086 -2.75 -1.55", "Si10 2.316 3.979 0.000 +2.75 -0.67", "Si11 -0.801 3.973 -0.001 +2.75 -0.66", "Si12 2.320 2.223 -2.489 +2.74 -0.68", "Si13 2.300 -1.363 0.011 +2.76 -0.49", "Si14 -0.807 2.220 -2.490 +2.74 -0.64", "Si15 3.838 1.345 0.002 +2.75 -0.65", "Si16 0.757 -0.472 -2.518 +2.74 -0.48"]}, "references": {"As_Si(+1)": "One As lies on a 4-fold site of Si, with 4 C at 1.92 Å. The site of Si that holds As is of kind 1 of 2, which has 4 C at 1.88 to 1.89 Å in the perfect crystal.", "Mg_Si(-2)": "One Mg lies on a 4-fold site of Si, with 4 C at 2.08 to 2.10 Å. The site of Si that holds Mg is of kind 1 of 2, which has 4 C at 1.88 to 1.89 Å in the perfect crystal."}, "primitive_cell_Å": ["3.0779 0.0000 0.0000", "-1.5390 2.6655 0.0000", "0.0000 0.0000 10.0772"], "supercell_matrix": [[0, 4, 0], [2, -1, -1], [-5, -2, 0]], "nearest_image_Å": 12.3}, "run_times": ["r²SCAN relaxation in VASP, with core levels and a triplet's single point, 3 runs (160 atoms): 428 to 731 s each on 16 vCPUs (AMD EPYC, Intel Xeon).", "r²SCAN relaxation of the perfect cell in VASP, with core levels and Bader charges (160 atoms): 369 s on 16 vCPUs (AMD EPYC).", "r²SCAN single point in VASP, and its Bader charges in critic2, 4 runs (160 atoms): 123 to 277 s each on 16 vCPUs (AMD EPYC).", "r²SCAN single points without a core hole and with each, in VASP, from a semilocal warm-up, 4 runs (160 atoms): 410 to 1,103 s each on 16 vCPUs (AMD EPYC).", "HSE06 single point without a core hole, in VASP, from a semilocal warm-up, 4 runs (160 atoms): 331 to 671 s each on 16 vCPUs (AMD EPYC, Intel Xeon).", "HSE06 single point with a core hole, in VASP, from a semilocal warm-up, 7 runs (160 atoms): 362 to 755 s each on 16 vCPUs (AMD EPYC, Intel Xeon).", "PBEsol single points without a core hole and with each, in VASP, from a semilocal warm-up, 4 runs (160 atoms): 136 to 450 s each on 16 vCPUs (AMD EPYC, Intel Xeon).", "PBEsol single point without a core hole, in VASP, from a semilocal warm-up (160 atoms): 72 s on 16 vCPUs (AMD EPYC)."]}